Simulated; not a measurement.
{"formula": "Sr2CaWO6", "space_group": "P2_1/c", "property": "point defect", "of": {"defect": "Sr on Ca's site"}, "method": {"name": "r²SCAN supercell at one k-point, searched from several starting structures in PBEsol, corrected for its size, and set against HSE06's band edges", "program": "VASP 6.6.1, with our DFT code for the band edges and the permittivity, and pydefect 0.10.1 for the correction", "known_error": "This sort of defect wasn't checked systematically, but donors' levels deeper than 0.1 eV were 0.4 eV from measured ones on average, and anion vacancies' 0.6 eV, and localised holes were up to 0.8 eV too deep; formation energies were 0.5 eV off for Schottky and Frenkel pairs, nearly all in halides, and a like calculation of neutral oxygen vacancies was 0.8 eV off."}, "notes": ["Charges from +4 to −2 were calculated, in a supercell of 80 atoms whose images lie 11.5 Å apart. There, at one mean-value k-point, away from Γ, VASP relaxed 22 defect structures with PBEsol, and then, with r²SCAN, the best at each charge that the defect held. A relaxation stops, often at its first step in the second functional, once it is predicted to gain under 4 meV more in the first or 8 meV in the second, and that gain is counted. One that runs out of steps may have up to 50 meV left. The size correction (after Kumagai and Oba) uses a static permittivity of 19 to 21 by axis.", "The remaining notes are on the crystal's structure and ground state.", "In a wide-gap oxide of Ti, V, Nb, Ta, Mo or W, the gap in r²SCAN is typically 0 to 15% below the measured edge of absorption, by our tests."], "caution": "Some of these results are doubtful; see the notes after them.", "values": {"host_band_gap_eV": 4.63, "stable_charges": [2, 1, 0], "further_charges_may_be_stable": true, "transition_levels": [{"charges": "+2/+1", "above_valence_band_eV": null, "below_conduction_band_eV": null}, {"charges": "+1/0", "above_valence_band_eV": 1.03, "below_conduction_band_eV": 3.6, "kind": "hole localised at the defect"}], "formation_energy_with_fermi_level_at_valence_band_top_eV": {"+2": -1.21, "+1": -0.75, "0": 0.28}, "formation_energy_with_fermi_level_in_mid_gap_eV": 0.28, "growth_for_these_energies": {"favours_the_defect": "most", "chemical_potentials_from_elements_at_0_K_eV": {"Sr": -5.07, "Ca": -5.72}, "in_equilibrium_with": ["solid Sr₃WO₆ from the Materials Project"]}, "opposite_growth": {"chemical_potentials_from_elements_at_0_K_eV": {"Sr": -2.68, "Ca": -2.68}, "in_equilibrium_with": ["solid Ca₃WO₆ from the Materials Project"], "adds_to_formation_energy_eV": 0.65}, "unpaired_electrons": {"+2": 0, "+1": 1, "0": 0}, "capture_of_a_carrier": {"charge_before": 1, "captures": "electron", "zero_phonon_line_eV": 3.6, "relaxation_energy_eV": 1.47, "mean_phonon_energy_meV": 53, "huang_rhys_factor": 27.8, "classical_barrier_to_nonradiative_capture_eV": 0.76, "emission_peak_if_radiative_eV": 2.12, "emission_width_at_300_K_eV": 0.75}}, "structure": {"cell": {"a": 5.759, "b": 5.876, "c": 10.026, "beta": 125.22}, "sites": [["Sr", "4e", 0.2391, 0.0426, 0.7485], ["Ca", "2a", 0, 0, 0], ["W", "2d", 0.5, 0, 0.5], ["O", "4e", 0.1918, 0.1874, 0.4602], ["O", "4e", 0.2691, 0.7325, 0.4524], ["O", "4e", 0.3557, 0.0271, 0.2733]], "relaxed_in": "r²SCAN", "starting_structure": "a measured one from the Crystallography Open Database"}, "ground_state": {"method": "r²SCAN", "program": "our DFT code", "energy_above_hull_meV_per_atom": 0, "magnetic_order": "none"}, "notes_on_the_results": {"notes": ["Aligned by the mean electrostatic potential, HSE06's valence-band top lies 0.75 eV below r²SCAN's, and its conduction-band bottom 0.39 eV above r²SCAN's, whose gap is 3.49 eV with the supercell's settings. These values leave out spin–orbit coupling, which narrows the ground state's gap by 0.04 eV. Unless it is said below, a deep level stays put while those edges move, so its depth changes by that edge's shift.", "The level (+2/+1) isn't settled, since if the localised hole comes out too deep, it comes out too near the valence band. The crossing (+2/0) doesn't depend on that, and lies 0.74 eV above the valence-band top. At the level (+1/0) the hole is localised on a pair of O that were 2.70 Å apart. Its energy is taken from the orbital that it empties, in the distorted cell with that orbital filled, since r²SCAN would spread it out, and moves with the valence-band top from r²SCAN to HSE06.", "At a charge of 0, it has 6 O at 2.37 to 2.40 Å, where Ca had 6 O at 2.30 Å. At a charge of +2, it has 6 O at 2.37 to 2.51 Å, where Ca had 6 O at 2.30 Å, and one O atom has moved 1.2 Å off its site, and two O have formed a bond of 1.50 Å. At a charge of +1 the defect has the localised hole. It is shared by two O, which close from 2.70 to 2.30 Å and hold 51% and 38% of its orbital.", "At a charge of +1 the defect can capture an electron from the conduction-band bottom, which frees 3.60 eV. The atoms then move, by 4.4 amu^½ Å in mass-weighted distance, and give 1.47 eV to phonons, so the emission peaks at 2.12 eV. Of that relaxation, 0.37 eV is the correction for the cell's size, mostly for the ions' polarisation beyond it. The motion and its forces are only those within the cell. By the forces that set off that motion, the phonons' mean energy is 53 meV, and so the Huang–Rhys factor is 28. That makes the band 0.66 eV wide at half its height in the cold, and 0.75 eV at 300 K. The two states' parabolas cross 0.76 eV up, which is the classical barrier to capture without light. Any error in HSE06's gap passes into these energies. Stiff modes rule the phonons' mean energy, so the Huang–Rhys factor is a lower bound. The electron is taken from its band's edge, though by this method it first traps itself in this crystal, by 0.39 eV, which would lower the zero-phonon line by as much. In our tests in GaN, this method's emission peaks were 0.15 to 0.9 eV too low.", "These further numbers aren't settled. A state at a charge of +3 isn't counted, since this method can't put a further, loosely held hole on the same footing as the trapped first one. If it is counted, then by r²SCAN's own states, at +3, +2 and 0, without the trapped one, (+3/0) lies 0.77 eV above the valence-band top.", "By this method a hole also traps itself in the perfect crystal, by 0.88 eV, so no more than the rest of its depth binds it to the defect.", "These numbers aren't settled, and are only for information. Counted from the valence-band top, the runs put the level (+2/+1) at 0.46 eV.", "O₂ is taken as no richer than at 1000 K and 1 bar, and all else is at 0 K. With the Fermi level less than 0.75 eV above the valence-band top its energy is below zero, so it would form until it had pushed the Fermi level back.", "The charge +1 is stable by only 0.29 eV, which is within this method's error, so it may not be stable at all. An electron that might trap itself beside it wasn't sought. This Sr has no valence electron left to give once the defect's charge is 0, so at +2 the further holes are on the host's atoms. Only the nearest neighbours are listed, so longer bonds may be left out. In such a compound of W, HSE06's gap may be too wide as well as too narrow, and the levels' depths err with it. The edges' error also passes into the formation energies of charged states, and of those with a shallow or localised carrier."]}, "run_times": {"this_property": ["Our DFT code, r²SCAN single point (20 atoms, 36 k-points): 10 s on 4 vCPUs (Intel Xeon).", "Our DFT code, HSE06 single point with band energies (20 atoms, 24 k-points, bands at 5 k-points): 2.0 min on 16 vCPUs (AMD EPYC).", "Our DFT code, r²SCAN single point with band energies (20 atoms, 64 k-points, bands at 4 k-points): 17 s on 4 vCPUs (AMD EPYC).", "Our DFT code, r²SCAN DFPT Γ-point phonons, permittivity and Born charges with their ground state (20 atoms, 36 k-points, further k-points of its own for the field's response): 57 s on 16 vCPUs (AMD EPYC).", "pydefect, finite-size charge corrections, 24 runs: 2 to 3 s each on 4 vCPUs (AMD EPYC), summing to 58 s.", "Its runs, timed or not, include those on the perfect crystal, and any on an element, but not those behind its hull of competing phases."]}}